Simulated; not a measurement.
{"formula": "TlPaVO5", "space_group": "C2/c", "property": "magnetic ordering temperature, exchange couplings and magnons", "method": {"name": "r²SCAN fit to collinear orders' energies, with a classical Monte Carlo", "program": "The DFT code and UppASD 6.0.2", "known_error": "On insulators in our tests, it came within a quarter of the measured ordering temperature for 8 of 17, and was mostly too high."}, "notes": ["The couplings are from the energies of collinear orders, with the relaxed crystal held. 19 runs were made, in cells of up to 32 atoms. The k-meshes have 30 to 84 points.", "The Curie–Weiss temperature is much rougher than an ordering temperature, and can have the wrong sign where couplings compete.", "A coupling's neighbours are the number of such pairs that an atom of its first site has, on average.", "With the same couplings, quantum spins S would have mean-field and Curie–Weiss temperatures (S + 1)/S times as large as these classical ones.", "The values leave out spin–orbit coupling.", "The remaining notes are on the crystal's structure and ground state.", "Few compounds of Pa have been made, so a missing competing phase is likelier than usual.", "r²SCAN can choose the wrong magnetic order, or give one to a crystal that really has none."], "caution": "The crystal's structure or ground state is in some doubt; see the notes after the results.", "values": {"curie_temperature_K": 18, "mean_field_temperature_K": 23, "curie_weiss_temperature_K": 23, "model_keeps_the_order": true, "magnon_bandwidth_meV": 19, "spin_wave_stiffness_meV_Å2": 66, "exchange_stiffness_pJ_per_m": 0.19, "mean_spins_with_what_they_induce_μB": {"V": 1.0}, "chief_couplings": [{"pair": "V–V", "distance_Å": 4.26, "neighbours": 2, "J_meV": 0.42}, {"pair": "V–V", "distance_Å": 5.53, "neighbours": 2, "J_meV": 0.15}, {"pair": "V–V", "distance_Å": 6.31, "neighbours": 4, "J_meV": 0.68}, {"pair": "V–V", "distance_Å": 6.83, "neighbours": 2, "J_meV": -0.05}, {"pair": "V–V", "distance_Å": 7.42, "neighbours": 2, "J_meV": 0.86}, {"pair": "V–V", "distance_Å": 7.66, "neighbours": 2, "J_meV": 0.11}, {"pair": "V–V", "distance_Å": 8.05, "neighbours": 2, "J_meV": 0.07}, {"pair": "V–V", "distance_Å": 8.16, "neighbours": 2, "J_meV": 0.04}]}, "structure": {"cell": {"a": 7.661, "b": 10.018, "c": 8.05, "beta": 117.5}, "sites": [["Tl", "4e", 0, 0.3322, 0.25], ["Pa", "4a", 0, 0, 0], ["V", "4e", 0, 0.6891, 0.25], ["O", "4e", 0, 0.0686, 0.25], ["O", "8f", 0.0815, 0.2024, 0.6218], ["O", "8f", 0.196, 0.4214, 0.8868]], "relaxed_in": "r²SCAN", "starting_structure": "a calculated one from the Alexandria database"}, "ground_state": {"method": "r²SCAN", "program": "dft", "energy_above_hull_meV_per_atom": 90, "magnetic_order": "ferromagnetic"}, "notes_on_the_results": {"notes": ["They are fitted to E = −Σ J e·e over pairs of unit vectors, so a positive J favours parallel spins. There are 8 couplings, out to 8.2 Å, which take in those of longer bonds. The fit has no separate term for one bond within that reach, at 7.80 Å, so its coupling is either missing or taken in by others. The fit misses the energies by 0.03 meV per spin, where those energies span 4.8 meV per spin.", "All of one atom's couplings add up to: V +5.90 meV.", "In the model this order is stable against every small turn, so no spiral, canting or other order lies lower.", "The magnons are from linear spin-wave theory without anisotropy. Their stiffness is the geometric mean of three principal values that run from 44 to 100 meV Å².", "The remaining notes are on the crystal's structure and ground state.", "Without a U, the gap in r²SCAN of a compound with moments on an open d shell can be several times too narrow."]}, "run_times": {"this_property": ["r²SCAN single point, 19 runs (spin-polarised): from 11 s (16 atoms, 84 k-points) to 1.9 min (32 atoms, 40 k-points) on 16 vCPUs, summing to 15 min.", "UppASD, classical Heisenberg Monte Carlo temperature scan with the model's ground state and spin waves (2 spins and 18 couplings per cell, supercells of some thousands of spins): 17 s on 16 vCPUs (AMD EPYC).", "Together these used 4.0 vCPU-hours."]}}